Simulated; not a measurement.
{"formula": "ScZrCoNi", "space_group": "F-43m", "property": "relaxed structure and formation energy", "method": {"name": "r²SCAN", "program": "dft", "known_error": "On magnetic metals in our tests, it missed measured formation enthalpies by 0.08 eV per atom and volumes by 2% on average. Its competing phases and elements may have used any of our builds. Put on one zero, their energies agreed within 0.13 meV per atom in nine of ten, but about one magnetic run in fifty ended in another state."}, "notes": ["A learned potential took the relaxation's first steps, and DFT finished it. No distortion of lower symmetry was looked for, except any that an order of spins or orbitals brings, so the crystal may be unstable against one.", "The hull is built from a list of measured and predicted phases of these elements, in the same method. Most of those were relaxed by a learned potential and then loosely by DFT, which in a few left the potential's cell as it was.", "In our tests the cohesive energies of 22 transition metals missed by 0.4 eV per atom on average, and a compound carries its elements' errors in proportion.", "The states at the Fermi level are averaged over about 0.1 eV.", "Our list of phases has no other structure of this formula, so none was compared.", "r²SCAN puts the magnetic metals Cr, Fe and Co too low in energy beside many of their compounds, so one that has been made can seem unstable, most of all where that element is among its competing phases. In our tests, the formation energies of CoSb, Co₂P, Zr₂Co, HfCo₂, FeGe, FeSi and Cr₃Si lay about 0.1 to 0.2 eV per atom above measured ones, but those of Pt's alloys with Cr or Fe (CrPt₃, FePt, FePt₃ and Fe₃Pt) lay about as far below.", "r²SCAN can give a metal moments that are too large, or that the real one lacks, and can choose the wrong order."], "caution": "Some of these results are doubtful; see the notes after them.", "values": {"formation_energy_eV_per_atom": -0.344, "energy_above_hull_meV_per_atom": 59, "cohesive_energy_eV_per_atom": 5.12, "band_gap_eV": 0.0, "states_at_fermi_level_per_eV_per_atom": 0.74, "unenhanced_sommerfeld_coefficient_mJ_per_K2_per_mol_of_atoms": 1.75, "density_g_per_cm3": 6.54, "volume_Å3_per_atom": 16.11, "magnetic_order": "antiferromagnetic", "kind_of_order_is_decided_in_this_method": false, "net_moment_μB_per_formula_unit": 0.0, "dimensions_of_bonding": 3, "is_polar": false, "nearest_neighbours_Å": {"Sc–Co": 2.76, "Sc–Ni": 2.76, "Zr–Co": 2.76}, "neighbours": {"Sc": "4 Co at 2.76 Å, 4 Ni at 2.76 Å and 6 Zr at 3.18 Å", "Zr": "4 Co at 2.76 Å, 4 Ni at 2.76 Å and 6 Sc at 3.18 Å", "Co": "4 Sc at 2.76 Å, 4 Zr at 2.76 Å and 6 Ni at 3.18 Å", "Ni": "4 Sc at 2.76 Å, 4 Zr at 2.76 Å and 6 Co at 3.18 Å"}, "lowest_mixture_of_other_formulas": [{"formula": "ScZrCo2", "space_group": "Fm-3m", "share_of_atoms": 0.5, "formation_energy_eV_per_atom": -0.344, "structure_is_from": "the Materials Project"}, {"formula": "ScNi", "space_group": "Pm-3m", "share_of_atoms": 0.25, "formation_energy_eV_per_atom": -0.466, "structure_is_from": "the Materials Project"}, {"formula": "ZrNi", "space_group": "Cmcm", "share_of_atoms": 0.25, "formation_energy_eV_per_atom": -0.456, "structure_is_from": "the Materials Project"}], "energy_above_that_mixture_meV_per_atom": 59}, "structure": {"cell": {"a": 6.364}, "sites": [["Sc", "4a", 0, 0, 0], ["Zr", "4b", 0.5, 0.5, 0.5], ["Co", "4c", 0.25, 0.25, 0.25], ["Ni", "4d", 0.75, 0.75, 0.75]], "relaxed_in": "r²SCAN", "before_relaxation": {"source": "a calculated one from the Alexandria database", "space_group": "F-43m", "cell": {"a": 6.358}, "sites": [["Sc", "4a", 0, 0, 0], ["Zr", "4b", 0.5, 0.5, 0.5], ["Co", "4c", 0.25, 0.25, 0.25], ["Ni", "4d", 0.75, 0.75, 0.75]]}}, "notes_on_the_results": {"notes": ["The formation energy is relative to hcp Sc (ferromagnetic in r²SCAN, unlike the real metal; the moments lower that metal by about 40 meV per Sc atom), ω-Zr (lower in r²SCAN than its usual form), ferromagnetic fcc Co (lower in r²SCAN than its usual form) and ferromagnetic fcc Ni.", "The magnetic order is undecided, since the lowest states are too close to rank with confidence.", "In its magnetic order, a distortion strains the crystal by up to 1.5%, which is averaged out in the structure that is given."]}, "run_times": {"relaxation_and_ground_state": ["The learned potential PET-OMat, first guess at the structure, which DFT may not use (4 atoms): 13 s on 4 vCPUs (AMD EPYC).", "r²SCAN single point, 10 runs: from 4 s (4 atoms, 8×8×8 k-mesh, light settings) to 35 s (16 atoms, 128 k-points, spin-polarised, light settings) on 4 vCPUs (AMD EPYC), summing to 2.5 min.", "r²SCAN single point, 2 runs (spin-polarised): 28 s (8 atoms, 1,728 k-points) and 65 s (16 atoms, 864 k-points) on 16 vCPUs (AMD EPYC).", "r²SCAN relaxation (4 atoms, 9×9×9 k-mesh, spin-polarised, 6 steps): 16 s on 4 vCPUs (AMD EPYC).", "r²SCAN relaxation, 4 runs (spin-polarised): from 15 s (4 atoms, 15×15×15 k-mesh, 5 steps) to 43 s (8 atoms, 1,728 k-points, 6 steps) on 16 vCPUs (AMD EPYC), summing to 1.8 min.", "r²SCAN single point with band energies (16 atoms, 864 k-points, bands at 111 k-points, spin-polarised): 96 s on 16 vCPUs (AMD EPYC).", "Together these used 91 vCPU-minutes."]}}